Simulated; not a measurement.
{"material": "amorphous SiO₂/largely crystalline HfO₂ with an oxide layer of Rb, at 10.9×10¹⁴ cations/cm²", "family": "thinner and thicker dipole layers between amorphous silica and largely crystalline hafnia", "design": {"dopant": "Rb", "codopant": null, "share": 50, "cations": 12}, "added_cations_1e14_per_cm2": {"Rb": 10.88}, "method": "Learned potentials made this structure. NEP89 quenched the two films, and PET-MAD relaxed them, and then, with every mass set to 25 u, melted the middle of the stack at 5000 K, held it at 3200 K for 4.5 ps, cooled it to 1400 K in 9 ps and then to 100 K, and relaxed it. r²SCAN at 500 eV (PAW, Γ point, dipole correction) then relaxed it for up to 12 steps, towards 0.12 eV/Å. Atoms tagged 0 stayed where the potentials put them, and those tagged 2 moved as one body. The undoped stacks' and crystalline oxides' values were calculated beforehand in the DFT code, with the same PAW files. A threshold shift is the vacuum step of a blank, which is the same stack with a layer of HfO₂, less this stack's. The blank's layer has as many cations as this one. What HSE06 adds to the blank is taken from a blank with eight. No cell was tested for whether bonds still join the silica to the hafnia.", "check_against_measurements": "At this dose the method failed its check. With La, Al and Y, mean shifts from the blank were 0.37 V off, where predicting no shift gives 0.29, though the three came out in the measured order. From the stack with no layer, which wasn't the check's zero, they were 0.20 V off. The measured values were interpolated or scaled from other doses, and the other elements and quantities are unchecked at this one. No measured shift was compared for Rb.", "limits": "There is no silicon channel, gate metal or fixed charge, and the layer was put at the interface by hand. The potentials have no explicit long-range electrostatics. PET-MAD's energies favour large dipoles more than r²SCAN's do, so it probably exaggerates differences between layers. The slab's free faces can set its gap. The melt's height is fixed by an assumed volume for each oxide, which the added thickness mostly repeats.", "note": "This is one small glass. Its step scatters from glass to glass by 0.6 to 1.2 V, depending on the layer, so only the mean of many is a prediction. A state's shares are as the DFT code divides it among the atoms, and another division would give other shares.", "zero_of_the_shifts": "The blank only adds HfO₂ to HfO₂, which should shift nothing, yet its vacuum step lies 0.41 ± 0.05 V from that of the stack with no layer, for an unknown cause. So the zero of these shifts is unsure by about that much, and those from the blank were mostly more negative than the measured ones.", "threshold_shift_of_all_cells_V": {"mean": -2.973, "standard_error": 0.124, "cells": 98, "mean_from_the_stack_with_no_layer": -2.576}, "r2SCAN": {"vacuum_step_hafnia_less_silica_eV": 1.625, "slab_gap_eV": 2.405, "highest_filled_state_shares": {"O": 0.95, "Si": 0.0, "Hf": 0.04, "Rb": 0.01}, "lowest_empty_state_shares": {"O": 0.68, "Si": 0.24, "Hf": 0.0, "Rb": 0.08}, "threshold_shift_V": -2.978, "largest_force_left_eV_per_angstrom": 0.232, "dopants": {"Rb": {"effective_coordination_number": 4.74, "oxygen_bond_angstrom": 2.883, "share_of_its_oxygens_on_Si": 0.58, "share_of_its_oxygens_on_Hf": 0.47}}, "Si_O_Si_bridges": 44, "oxygens_on_one_Si": 8, "O_O_bonds": 0}, "structure_from_the_learned_potentials": {"cell_angstrom": [10.5, 10.5, 31.0], "elements": "O O O O Si Si O Si Si Si Si O O Si O O O O Si O O O Si O O O Si Si O Si Si Si Si O O O O Si O O O Si O Si O O O O Si O O O O O O Si Si O Si O O O O O Si O O O O Si O O Hf O O O O O O O O O O O O O O Hf O Hf O Hf O O Hf O O O O O Hf Hf O Hf O O O O O Hf O Hf Hf Hf O Hf O Hf O Hf O O O O O O Hf Hf Hf O Hf O O O Hf Hf Hf O O O O Hf Hf O Rb Rb O Rb O Rb O Rb O Rb Rb Rb O Rb O Rb Rb Rb", "tags": "111001101011111101001001001001000101011101111011100000110100111010100101112111121122211222112212121121212222222112221212121211122212112121121112111111111111111111", "positions_angstrom": [[1.712, 3.708, 10.918], [3.188, 9.734, 13.19], [4.42, 6.616, 13.707], [1.158, 9.436, 7.338], [10.282, 9.322, 8.145], [8.181, 6.229, 11.748], [5.435, 0.741, 12.728], [3.871, 9.848, 6.653], [1.229, 2.103, 11.0], [7.702, 5.45, 6.604], [3.362, 0.443, 9.447], [4.888, 6.426, 11.177], [3.904, 3.922, 13.811], [4.153, 5.231, 14.627], [5.46, 8.681, 12.309], [10.121, 2.327, 11.083], [6.388, 6.367, 6.405], [9.253, 7.467, 11.524], [8.786, 3.986, 8.997], [4.925, 8.612, 6.483], [10.232, 4.584, 9.359], [4.45, 1.598, 8.974], [5.206, 7.167, 7.166], [1.017, 6.515, 10.576], [5.641, 7.363, 8.731], [8.546, 9.056, 5.565], [8.064, 7.592, 15.961], [4.771, 2.083, 7.461], [7.656, 3.997, 5.87], [1.179, 4.974, 9.97], [1.164, 9.407, 5.727], [3.706, 4.853, 8.061], [9.131, 0.048, 5.968], [4.977, 4.888, 9.137], [3.899, 6.18, 7.125], [7.978, 3.38, 10.265], [9.299, 10.493, 7.597], [8.817, 3.198, 11.696], [5.597, 5.125, 15.515], [6.369, 7.755, 15.581], [9.624, 7.906, 7.684], [0.216, 7.936, 10.925], [6.997, 6.591, 12.808], [6.021, 6.396, 16.466], [3.958, 10.215, 10.74], [0.422, 7.996, 5.318], [1.946, 1.264, 9.728], [8.968, 6.931, 14.846], [5.748, 6.166, 9.842], [3.931, 3.467, 7.229], [6.352, 2.299, 7.329], [4.395, 0.877, 6.418], [0.125, 0.099, 5.261], [2.744, 9.601, 5.468], [3.044, 5.708, 15.69], [1.602, 10.108, 12.961], [9.46, 7.758, 6.048], [1.043, 8.847, 11.972], [7.792, 2.586, 6.675], [8.871, 6.288, 5.828], [9.033, 4.859, 12.052], [8.139, 2.477, 12.891], [7.288, 6.093, 10.37], [8.246, 1.367, 5.685], [4.529, 10.049, 12.311], [8.867, 2.793, 7.886], [1.624, 1.136, 12.244], [2.251, 5.004, 8.76], [7.91, 5.144, 8.21], [5.441, 7.088, 12.58], [3.472, 9.816, 8.241], [10.444, 9.061, 9.734], [10.42, 2.632, 19.09], [10.36, 7.377, 19.858], [1.484, 9.582, 25.736], [0.578, 4.42, 20.038], [5.922, 4.782, 20.787], [0.238, 2.142, 21.398], [7.042, 0.9, 20.839], [6.727, 6.084, 25.739], [1.83, 6.24, 18.119], [0.796, 10.114, 14.294], [1.799, 7.832, 23.919], [9.542, 9.587, 25.686], [9.538, 6.091, 25.694], [3.306, 3.317, 17.253], [8.55, 6.12, 22.017], [5.579, 0.834, 25.308], [4.329, 4.341, 23.726], [8.171, 6.087, 24.217], [5.444, 2.575, 21.877], [3.933, 8.075, 21.575], [4.329, 0.834, 23.721], [7.055, 4.336, 23.923], [3.395, 5.216, 17.744], [7.054, 0.835, 23.923], [3.322, 6.083, 22.036], [4.285, 6.094, 25.684], [9.307, 0.993, 19.445], [2.85, 2.61, 22.094], [5.583, 4.336, 25.311], [5.272, 0.535, 21.713], [7.053, 7.836, 23.926], [4.201, 4.213, 21.56], [1.802, 0.834, 23.919], [9.581, 0.836, 23.733], [9.541, 2.585, 25.688], [6.728, 9.586, 25.739], [1.8, 4.338, 23.913], [2.917, 9.583, 24.203], [4.286, 9.587, 25.676], [9.128, 0.775, 21.435], [1.903, 0.983, 21.212], [0.336, 0.834, 25.314], [9.58, 4.338, 23.734], [5.579, 7.835, 25.312], [3.052, 9.762, 22.158], [0.337, 4.335, 25.315], [8.664, 3.864, 19.849], [0.334, 7.833, 25.317], [8.483, 9.397, 22.077], [1.483, 6.08, 25.737], [2.803, 7.862, 20.035], [1.484, 2.588, 25.73], [5.561, 9.037, 21.185], [8.348, 2.731, 22.118], [6.873, 3.034, 20.438], [2.92, 6.086, 24.206], [8.169, 9.586, 24.215], [4.286, 2.586, 25.675], [3.843, 1.834, 18.493], [6.728, 2.585, 25.735], [10.229, 2.978, 17.232], [1.75, 1.564, 19.231], [8.171, 2.585, 24.214], [9.704, 4.503, 21.597], [2.918, 2.587, 24.201], [5.708, 2.539, 18.871], [4.19, 0.535, 17.185], [9.582, 7.832, 23.733], [3.3, 4.724, 19.77], [1.693, 6.166, 20.208], [10.021, 7.986, 21.678], [4.328, 7.834, 23.723], [9.895, 5.643, 17.747], [1.626, 2.334, 15.35], [0.615, 6.189, 21.979], [0.468, 9.456, 18.213], [0.412, 9.935, 21.347], [8.5, 10.122, 13.881], [3.913, 0.808, 20.327], [8.443, 4.114, 15.183], [7.552, 6.274, 16.998], [6.953, 10.119, 9.858], [7.097, 7.0, 19.836], [6.944, 10.454, 18.226], [4.972, 6.542, 17.659], [5.356, 2.056, 15.21], [8.592, 8.866, 16.716], [1.016, 6.974, 14.278], [3.556, 8.704, 16.186], [5.167, 3.153, 11.602]]}, "structure_after_r2SCAN": {"cell_angstrom": [10.5, 10.5, 31.0], "elements": "O O O O Si Si O Si Si Si Si O O Si O O O O Si O O O Si O O O Si Si O Si Si Si Si O O O O Si O O O Si O Si O O O O Si O O O O O O Si Si O Si O O O O O Si O O O O Si O O Hf O O O O O O O O O O O O O O Hf O Hf O Hf O O Hf O O O O O Hf Hf O Hf O O O O O Hf O Hf Hf Hf O Hf O Hf O Hf O O O O O O Hf Hf Hf O Hf O O O Hf Hf Hf O O O O Hf Hf O Rb Rb O Rb O Rb O Rb O Rb Rb Rb O Rb O Rb Rb Rb", "tags": "111001101011111101001001001001000101011101111011100000110100111010100101112111121122211222112212121121212222222112221212121211122212112121121112111111111111111111", "positions_angstrom": [[1.704, 3.73, 10.914], [3.109, 9.771, 13.232], [4.447, 6.607, 13.744], [1.158, 9.436, 7.338], [10.282, 9.322, 8.145], [8.153, 6.258, 11.75], [5.298, 0.857, 12.686], [3.871, 9.848, 6.653], [1.22, 2.125, 10.97], [7.702, 5.45, 6.604], [3.364, 0.445, 9.454], [4.87, 6.545, 11.19], [3.865, 3.974, 14.038], [4.224, 5.306, 14.787], [5.408, 8.763, 12.425], [10.11, 2.364, 11.078], [6.388, 6.367, 6.405], [9.236, 7.457, 11.461], [8.786, 3.986, 8.997], [4.925, 8.612, 6.483], [10.231, 4.594, 9.353], [4.45, 1.598, 8.974], [5.206, 7.167, 7.166], [1.022, 6.535, 10.567], [5.641, 7.363, 8.731], [8.546, 9.056, 5.565], [8.222, 7.615, 16.015], [4.771, 2.083, 7.461], [7.656, 3.997, 5.87], [1.178, 4.999, 9.972], [1.164, 9.407, 5.727], [3.706, 4.853, 8.061], [9.131, 0.048, 5.968], [4.939, 4.917, 9.173], [3.899, 6.18, 7.125], [7.976, 3.375, 10.258], [9.299, 10.493, 7.597], [8.804, 3.235, 11.701], [5.742, 5.183, 15.519], [6.522, 7.803, 15.72], [9.624, 7.906, 7.684], [0.212, 7.95, 10.948], [6.988, 6.673, 12.799], [6.213, 6.388, 16.526], [3.881, 10.195, 10.76], [0.422, 7.996, 5.318], [1.944, 1.295, 9.692], [9.095, 7.123, 14.794], [5.719, 6.203, 9.869], [3.931, 3.467, 7.229], [6.352, 2.299, 7.329], [4.395, 0.877, 6.418], [0.125, 0.099, 5.261], [2.744, 9.601, 5.468], [3.234, 5.856, 15.914], [1.542, 10.173, 12.967], [9.46, 7.758, 6.048], [0.992, 8.876, 12.014], [7.792, 2.586, 6.675], [8.871, 6.288, 5.828], [8.99, 4.87, 12.066], [8.107, 2.433, 12.837], [7.249, 6.037, 10.392], [8.246, 1.367, 5.685], [4.438, 10.096, 12.344], [8.867, 2.793, 7.886], [1.632, 1.162, 12.193], [2.251, 5.004, 8.76], [7.91, 5.144, 8.21], [5.423, 7.16, 12.623], [3.472, 9.816, 8.241], [10.478, 9.068, 9.73], [10.674, 2.909, 19.352], [10.632, 7.66, 20.117], [1.727, 9.863, 25.991], [0.831, 4.697, 20.295], [6.163, 5.033, 21.017], [0.486, 2.416, 21.629], [7.287, 1.164, 21.109], [6.969, 6.365, 25.993], [2.066, 6.474, 18.351], [0.696, 10.285, 14.266], [2.041, 8.113, 24.174], [9.784, 9.868, 25.941], [9.781, 6.372, 25.948], [3.494, 3.453, 17.458], [8.806, 6.407, 22.241], [5.822, 1.115, 25.562], [4.572, 4.622, 23.981], [8.414, 6.368, 24.471], [5.697, 2.838, 22.13], [4.192, 8.347, 21.846], [4.571, 1.115, 23.976], [7.297, 4.617, 24.178], [3.568, 5.331, 17.985], [7.296, 1.116, 24.177], [3.57, 6.346, 22.255], [4.527, 6.375, 25.939], [9.531, 1.284, 19.695], [3.1, 2.881, 22.335], [5.826, 4.617, 25.565], [5.524, 0.813, 22.004], [7.296, 8.117, 24.18], [4.448, 4.47, 21.823], [2.045, 1.115, 24.174], [9.824, 1.117, 23.987], [9.783, 2.866, 25.942], [6.97, 9.867, 25.993], [2.042, 4.619, 24.168], [3.159, 9.864, 24.457], [4.528, 9.868, 25.93], [9.373, 1.051, 21.707], [2.151, 1.252, 21.469], [0.579, 1.115, 25.568], [9.823, 4.619, 23.988], [5.821, 8.116, 25.566], [3.306, 10.032, 22.398], [0.58, 4.616, 25.569], [8.916, 4.149, 20.105], [0.577, 8.114, 25.572], [8.726, 9.671, 22.317], [1.726, 6.362, 25.992], [3.108, 8.111, 20.261], [1.726, 2.869, 25.985], [5.8, 9.304, 21.398], [8.595, 3.017, 22.36], [7.127, 3.292, 20.688], [3.162, 6.367, 24.46], [8.412, 9.867, 24.47], [4.529, 2.868, 25.93], [4.114, 2.046, 18.75], [6.97, 2.866, 25.989], [10.508, 3.244, 17.475], [1.99, 1.799, 19.472], [8.414, 2.866, 24.468], [9.949, 4.781, 21.862], [3.161, 2.868, 24.455], [5.972, 2.777, 19.105], [4.517, 0.74, 17.46], [9.824, 8.114, 23.987], [3.546, 4.927, 19.995], [1.949, 6.427, 20.479], [10.253, 8.256, 21.947], [4.571, 8.115, 23.978], [10.052, 5.961, 18.107], [1.831, 2.392, 15.628], [0.882, 6.483, 22.237], [0.515, 9.763, 18.53], [0.658, 10.214, 21.587], [8.539, 10.288, 14.373], [4.175, 1.083, 20.588], [8.825, 4.212, 15.273], [7.784, 6.206, 16.929], [7.339, 10.863, 10.817], [7.33, 7.182, 20.037], [7.206, 10.598, 18.595], [5.276, 6.468, 17.816], [5.469, 2.126, 15.331], [8.768, 8.824, 16.872], [1.249, 7.509, 14.967], [3.753, 8.756, 17.539], [4.897, 3.33, 11.73]]}, "run_times": ["melt and quench of 2 cells with the learned potential PET-MAD, 64 runs (162 atoms): 3,650 to 7,437 s each on 4 vCPUs (AMD EPYC).", "r²SCAN relaxation, 106 runs (162 atoms): 187 to 972 s each on 16 vCPUs (AMD EPYC, Intel Xeon).", "HSE06 single point, 4 runs (162 atoms): 448 to 1,031 s each on 16 vCPUs (AMD EPYC, Intel Xeon).", "r²SCAN relaxation (162 atoms): 435 s on 16 vCPUs (AMD EPYC)."]}